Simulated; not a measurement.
{"formula": "TiNi", "space_group": "Cmcm", "property": "electric field gradients and quadrupole couplings", "method": {"name": "r²SCAN", "program": "our DFT code", "known_error": "In our tests on 74 crystals, 83 quadrupole couplings of various elements lay typically 10% from the measured ones, and within 25% four times in five, though small ones can be far off."}, "notes": ["The gradients are for atoms at rest. Vzz is the tensor's principal value of largest size. A coupling is the size of eQVzz/h, for the isotope's tabulated quadrupole moment Q (Stone, IAEA, INDC(NDS)-0833, 2021).", "The gradient at Ni is less sure than the known error says. In our repeats of gradients over 0.3 × 10²¹ V/m² that passed our other checks, our DFT code's and VASP's sizes differed by over a quarter at 17 of 48 sites of Ni and 12 of 44 of Ir, against 4% of all others."], "caution": "Some of these results are doubtful; see the notes after them.", "values": {"sites": {"Ti": {"Vzz_1e21_V_per_m2": 1.69, "asymmetry": 0.69, "Vzz_axis": "along a", "isotope": "49Ti", "quadrupole_coupling_size_MHz": 10.1, "highest_NQR_line_MHz": 2.05}, "Ni": {"Vzz_1e21_V_per_m2": 3.77, "asymmetry": 0.43, "isotope": "61Ni", "quadrupole_coupling_size_MHz": 14.8, "highest_NQR_line_MHz": 7.61}}}, "structure": {"cell": {"a": 2.903, "b": 9.371, "c": 3.976}, "sites": [["Ti", "4c", 0, 0.1422, 0.25], ["Ni", "4c", 0, 0.4147, 0.25]], "relaxed_in": "r²SCAN", "starting_structure": "a measured one from the Crystallography Open Database"}, "ground_state": {"method": "r²SCAN", "program": "our DFT code", "energy_above_hull_meV_per_atom": 0, "magnetic_order": "none"}, "notes_on_the_results": {"notes": ["At Ni, a coarser mesh of k-points may change the gradient by up to a quarter, or by 0.04 × 10²¹ V/m² where it is small.", "The remaining notes are on the crystal's structure and ground state.", "The crystal's relaxation began in space group P2_1/m with 4 atoms in the primitive cell, and ended within 0.03 Å of the higher symmetry of space group Cmcm."]}, "run_times": {"this_property": ["Our DFT code, r²SCAN single point with electric field gradients, 2 runs (4 atoms): 24 s (7,056 k-points) and 44 s (18,240 k-points) on 16 vCPUs (AMD EPYC)."]}}